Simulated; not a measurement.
{"formula": "Sc(NH3)Cl3", "space_group": "P-1", "property": "effective masses", "method": {"name": "r²SCAN+rVV10 without spin–orbit coupling or phonons, as the bare bands' conductivity masses, averaged over each edge's carriers at 300 K", "program": "The DFT code and BoltzTraP2 26.3.1"}, "notes": ["A carrier's mass is the harmonic mean over directions.", "The distance to the next band is the least at one k-point, among the states within 0.1 eV of the edge.", "Coordinates of k are in the reciprocal axes of the conventional cell.", "The remaining notes are on the crystal's structure and ground state.", "The gap in r²SCAN+rVV10 is typically 20 to 30% too narrow, by our tests."], "caution": "Some of these results are doubtful; see the notes after them.", "values": {"electron_mass_mₑ": 6.6, "electron_masses_by_direction_mₑ": {"at 17° from [11−1]": 3.7, "at 19° from [1−10]": 10, "at 5° from [111]": 12}, "electron_density_of_states_mass_mₑ": 7.5, "effective_density_of_conduction_states_at_300_K_per_cm3": 5.1e+20, "conduction_bottom_at": "near k = (−0.1, 0.13, 0.13)", "distance_to_the_next_conduction_band_eV": 0.0, "hole_mass_mₑ": 2.2, "hole_masses_by_direction_mₑ": {"at 7° from a": 0.95, "at 12° from the normal to the ab plane": 4.5, "at 15° from b": 11}, "hole_density_of_states_mass_mₑ": 3.8, "effective_density_of_valence_states_at_300_K_per_cm3": 1.9e+20, "valence_top_at": "Γ", "distance_to_the_next_valence_band_eV": 0.02}, "structure": {"cell": {"a": 6.924, "b": 9.06, "c": 9.141, "alpha": 72.44, "beta": 78.03, "gamma": 78.82}, "sites": [["Sc", "2i", 0.0834, 0.1948, 0.4386], ["Sc", "2i", 0.3999, 0.3087, 0.0503], ["N", "2i", 0.2918, 0.2866, 0.5353], ["N", "2i", 0.2982, 0.7983, 0.0425], ["H", "2i", 0.1843, 0.7729, 0.0036], ["H", "2i", 0.2756, 0.4062, 0.4997], ["H", "2i", 0.2674, 0.2569, 0.6541], ["H", "2i", 0.2681, 0.762, 0.1613], ["H", "2i", 0.2842, 0.9177, 0.0134], ["H", "2i", 0.4386, 0.2488, 0.5034], ["Cl", "2i", 0.0889, 0.4212, 0.2019], ["Cl", "2i", 0.1061, 0.955, 0.6633], ["Cl", "2i", 0.2087, 0.6786, 0.434], ["Cl", "2i", 0.2272, 0.1912, 0.9241], ["Cl", "2i", 0.4, 0.08, 0.2863], ["Cl", "2i", 0.4137, 0.5503, 0.8299]], "relaxed_in": "r²SCAN+rVV10", "starting_structure": "a measured one from the Crystallography Open Database"}, "ground_state": {"method": "r²SCAN+rVV10", "program": "dft", "energy_above_hull_meV_per_atom": 0, "magnetic_order": "none"}, "notes_on_the_results": {"on_the_method": {"known_error": "We have no test on bands as narrow as its electrons', whose masses depend strongly on the functional, and whose real carriers often hop as small polarons, while in our tests the holes' masses of nine semiconductors were 13% off HSE06's."}}, "run_times": {"this_property": ["r²SCAN+rVV10 single point with band energies, 6 runs (32 atoms, 24 k-points): from 10 s (bands at 2 k-points) to 39 s (bands at 320 k-points) on 16 vCPUs (AMD EPYC), summing to 2.9 min.", "BoltzTraP2, band interpolation and Boltzmann transport (32 atoms, 17 bands, 565 irreducible k-points): 7 s on 4 vCPUs (AMD EPYC).", "Together these used 46 vCPU-minutes."]}}